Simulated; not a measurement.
{"formula": "SrMgP3O2N5", "space_group": "P2_1/c", "property": "surface energy and band edges", "of": {"face": "(1 0 -2)", "termination": "PN, with O at 0.23 Å beneath it as cut"}, "method": {"name": "r²SCAN on a slab, with HSE06 for the band edges that are marked so", "program": "dft", "known_error": "In our tests on ten faces, ionisation energies were on average 0.4 eV off in HSE06 and 0.8 in r²SCAN, and up to 1.1 and 1.7 too low (MgO), and seven faces' affinities 0.3 and 0.4 eV off on average, and up to 0.9 and 1.2; the surface energy is untested."}, "notes": ["The band edges are the crystal's own, and leave out the face's states in the gap.", "The cut breaks 8.5 Sr–N (2.61 to 3.04 Å), 4.2 Mg–O (2.27 Å) and 4.2 P–N (1.62 Å) bonds per nm², for the two new faces together.", "The slab is bare and stoichiometric. A learned potential (PET-OMat) chose its cut and starting positions, from which r²SCAN relaxed it, with its middle held. A reconstruction may have been missed.", "The remaining notes are on the crystal's structure and ground state.", "The gap in r²SCAN is typically 20 to 30% too narrow, by our tests."], "caution": "Some of these results are doubtful; see the notes after them.", "structure": {"cell": {"a": 6.942, "b": 6.622, "c": 13.954, "beta": 118.42}, "sites": [["Sr", "4e", 0.0188, 0.2457, 0.3935], ["Mg", "4e", 0.4797, 0.0065, 0.115], ["P", "4e", 0.2242, 0.2406, 0.7102], ["P", "4e", 0.2408, 0.7245, 0.9116], ["P", "4e", 0.4366, 0.5172, 0.1195], ["O", "4e", 0.2125, 0.0917, 0.1298], ["O", "4e", 0.2788, 0.55, 0.4502], ["N", "4e", 0.0142, 0.6997, 0.7992], ["N", "4e", 0.2295, 0.5822, 0.0029], ["N", "4e", 0.3243, 0.0239, 0.6971], ["N", "4e", 0.3911, 0.2046, 0.3381], ["N", "4e", 0.4478, 0.6889, 0.8898]], "relaxed_in": "r²SCAN", "starting_structure": "a calculated one from the Materials Project", "slab": {"atoms": 144, "thickness_A": 17.9, "surface_cell": {"a": 6.62, "b": 14.25, "gamma": 90.0}}}, "values": {"surface_energy_J_per_m2": 1.53, "ionisation_energy_eV": 5.65, "electron_affinity_eV": 0.89, "ionisation_energy_hse06_eV": 6.25, "electron_affinity_hse06_eV": 0.64, "gap_at_face_eV": 2.95, "filled_surface_states_above_valence_top_eV": 0.56, "empty_surface_states_below_conduction_bottom_eV": 1.26, "tensile_surface_stress_averaged_over_directions_N_per_m": 1.5, "outer_atoms_move_out_from_slab_middle_A": {"N": -0.03, "P": -0.29}}, "ground_state": {"method": "r²SCAN", "program": "dft", "energy_above_hull_meV_per_atom": 0, "magnetic_order": "none"}, "notes_on_the_results": {"notes": ["The face's states suggest that broken P–N bonds are left dangling, and a face that rebonds can have a far lower energy and other band edges.", "The surface stress isn't converged with thickness: a thinner slab gives 2.2 N/m."]}, "run_times": {"this_property": ["The learned potential PET-OMat, first guess at the structure, which DFT may not use (48 atoms): 12 s on 4 vCPUs (Intel Xeon).", "The learned potential PET-OMat, screening and relaxations of candidate slabs, 4 runs: from 4.4 min (at most 128 atoms, 1 face) to 15 min (at most 200 atoms, 7 faces) on 16 vCPUs (AMD EPYC), summing to 37 min.", "r²SCAN relaxation in a fixed cell, 6 runs (cell with vacuum): from 30 s (48 atoms, 9 k-points, 8 steps) to 99 s (144 atoms, 6 k-points, 8 steps) on 16 vCPUs (AMD EPYC), summing to 7.0 min.", "r²SCAN single point, 11 runs: from 12 s (48 atoms, 24 k-points) to 85 s (144 atoms, 8 k-points, cell with vacuum) on 16 vCPUs (AMD EPYC), summing to 6.4 min.", "r²SCAN single point (48 atoms, 4 k-points, cell with vacuum): 29 s on 4 vCPUs (AMD EPYC).", "r²SCAN single point with band energies, 4 runs: from 12 s (48 atoms, 18 k-points, bands at 1 k-point) to 3.2 min (144 atoms, 8 k-points, bands at 17 k-points, cell with vacuum) on 16 vCPUs (AMD EPYC), summing to 7.6 min.", "r²SCAN single point with band energies (48 atoms, 8 k-points, bands at 1 k-point): 18 s on 4 vCPUs (AMD EPYC).", "HSE06 single point with band energies (48 atoms, 8 k-points, bands at 1 k-point): 44 s on 16 vCPUs (AMD EPYC).", "HSE06 single point, 3 runs (cell with vacuum): from 50 s (48 atoms, 4 k-points) to 75 s (96 atoms, 2 k-points) on 16 vCPUs (AMD EPYC), summing to 3.3 min.", "Together these used 17 vCPU-hours.", "These runs were for 3 cuts of its faces together."]}}